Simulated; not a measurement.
{"molecule": "MoMeCl4", "what": "The cross section and rate for the ionisation of tetrachloro(methyl)molybdenum by electrons, with its polarisability, in the gas", "formula": "CH3Cl4Mo", "ligands": {"Me": "methyl"}, "about": "Each species is calculated as one molecule in vacuum, in its lowest form found. Molecules are chosen to fill series, and some have never been made.", "series": ["The ions of MoCl4X, in the gas", "The ions of MoMe₅₋ₙClₙ, in the gas", "The ions of MoMeClₙ, in the gas"], "method": {"structure": "The lowest form found of the neutral, a doublet, from starts that the learned potential OrbMol-v2 proposed. It was relaxed in ωB97X-D3(BJ), in PySCF.", "cross_section": "The binary-encounter-Bethe (BEB) model of Kim and Rudd (Phys. Rev. A 50, 3954), a formula with no fitted constant, on the binding and kinetic energies of Hartree–Fock orbitals from PySCF 2.15.1. Those are in def2-TZVP. The level with the largest share (72%) of the orbital that ωB97X-D3(BJ)'s ion lacks is moved to ωB97M-V's vertical ionisation energy, as is any that lies above that, and the others keep Hartree–Fock's energies, which are often too deep. The rates depend strongly on those levels, so they're rougher than the peak. It's the total over all the ions that a collision gives, but leaves out excitation followed by autoionisation. Orbitals of like energies are listed together. Atoms beyond Ne have that basis uncontracted, and SBKJC core potentials, after Huo and Kim (Chem. Phys. Lett. 319, 576). Ionisation from those cores is left out.", "on_G₀W₀'s_levels": "The same sum, on ωB97X-D3(BJ)'s orbitals in that basis, with their binding energies from PySCF's G₀W₀ (density-fitted, by analytic continuation), and with no level moved. Each estimates a band of the photoelectron spectrum, without spin–orbit coupling, though beyond about 20 eV a real band often breaks up into satellites. Levels that DFT puts deeper than 40 eV only keep DFT's energies, and are marked so. A level's make-up is Löwdin's, in the free atoms' orbitals. Each spin has levels of its own, which only roughly stand for the ion's multiplets.", "dipole_and_polarisability": "ωB97M-V without its VV10 term, in PySCF, with all electrons in x2c-TZVPPall and diffuse functions. The polarisability is the electronic part alone, from the dipole in small static fields."}, "checks_against_measurements": ["On 1 measured peak cross section of a transition metal's compound, BEB on Hartree–Fock's levels is off by 0.30 Å² (2.0%), but that is too few to judge. BEB on G₀W₀'s levels is off by 9.7%.", "The rates, and the cross sections away from the peak, aren't checked.", "On 23 measured first photoelectron bands of transition metals' compounds (mostly closed shells), G₀W₀ is off by a mean of 0.25 eV (2.6%) and at most 0.7 eV, which passes the limit of 5% that was set beforehand. Their deeper levels aren't checked.", "On 16 measured polarisabilities (of hydrides, halides, three metallocenes and OsO4), ωB97M-V is off by a mean of 0.31 Å³ (3.6%), which passes the limit of 6% that was set beforehand, as do its trends. It had no case like this one, so this counts as unchecked."], "vertical_ionisation_energy_eV": {"ωB97M-V": 9.08, "PBE0-D3(BJ)": 8.84, "r²SCAN-D4": 8.52, "B2GP-PLYP-D3(BJ)": 8.56, "CCSD(T)": 8.78}, "Hartree–Fock_orbitals_[binding_eV,kinetic_eV,electrons]": [[11.5, 40.0, 1, "moved to the ionisation energy"], [11.7, 25.9, 1], [11.8, 30.1, 1], [12.1, 27.3, 2], [12.4, 25.0, 3], [12.7, 25.9, 1], [13.2, 28.5, 2], [13.3, 23.6, 2], [13.6, 25.0, 2], [14.2, 22.7, 1], [14.5, 26.4, 3], [14.9, 22.1, 1], [15.1, 28.5, 2], [15.5, 26.1, 1], [15.9, 29.7, 2], [16.0, 32.9, 1], [16.5, 33.7, 1], [17.1, 26.0, 2], [17.4, 25.5, 1], [17.8, 30.4, 1], [26.5, 34.1, 1], [27.3, 35.2, 1], [29.2, 16.2, 4], [29.8, 15.5, 2], [30.5, 15.8, 2], [53.3, 50.5, 2], [54.4, 50.5, 1], [56.4, 50.4, 3], [85.6, 33.3, 1], [87.7, 33.1, 1], [307.1, 435.9, 2]], "BEB_cross_section_Å²": {"10 eV": 0.0659, "12 eV": 0.239, "15 eV": 1.88, "20 eV": 6.37, "30 eV": 12.5, "50 eV": 17.6, "70 eV": 18.7, "100 eV": 18.1, "200 eV": 14.3, "500 eV": 8.34, "1000 eV": 5.03}, "its_peak": {"eV": 74, "Å²": 18.7}, "BEB_rate_coefficient_for_Maxwellian_electrons_m³_per_s": {"kT = 2 eV": {"value": 2.9e-16, "with_the_methods'_highest_and_lowest_ionisation_energies": [2.9e-16, 3.4e-16]}, "kT = 3 eV": {"value": 2.9e-15, "with_the_methods'_highest_and_lowest_ionisation_energies": [2.9e-15, 3e-15]}, "kT = 5 eV": {"value": 2.2e-14, "with_the_methods'_highest_and_lowest_ionisation_energies": [2.2e-14, 2.2e-14]}, "kT = 10 eV": {"value": 1.2e-13, "with_the_methods'_highest_and_lowest_ionisation_energies": [1.2e-13, 1.2e-13]}}, "on_G₀W₀'s_levels": {"G₀W₀_levels_[binding_eV,kinetic_eV,electrons,make-up]": [[9.1, 48.3, 1, "50% Cl 3p, 49% Mo 4d"], [10.8, 26.3, 1, "99% Cl 3p"], [10.9, 29.9, 2, "74% Cl 3p"], [11.1, 26.8, 1, "97% Cl 3p"], [11.5, 25.4, 4, "96% Cl 3p"], [12.1, 28.4, 3, "73% Cl 3p"], [12.4, 25.0, 3, "81% Cl 3p"], [13.1, 24.4, 2, "82% Cl 3p"], [13.3, 27.0, 2, "72% Cl 3p"], [13.8, 23.8, 1, "73% Cl 3p, 25% Mo 4d"], [13.8, 29.4, 2, "60% Cl 3p, 23% Mo 4d"], [14.1, 27.6, 3, "68% Cl 3p, 25% Mo 4d"], [14.5, 30.5, 2, "68% Cl 3p, 24% Mo 4d"], [15.4, 26.3, 4, "46% C 2p, 27% H 1s"], [22.9, 35.2, 2, "52% C 2s, 39% H 1s"], [24.6, 16.3, 4, "92% Cl 3s"], [25.1, 15.5, 2, "86% Cl 3s"], [25.8, 16.0, 2, "88% Cl 3s"], [48.0, 50.3, 2, "98% Mo 4p", "DFT's"], [49.1, 50.3, 4, "98% Mo 4p", "DFT's"], [75.9, 33.4, 2, "97% Mo 4s", "DFT's"], [280.5, 435.5, 2, "99% C 1s", "DFT's"]], "BEB_cross_section_Å²": {"10 eV": 0.0541, "12 eV": 0.529, "15 eV": 3.29, "20 eV": 8.8, "30 eV": 15.9, "50 eV": 21.2, "70 eV": 22.1, "100 eV": 21.2, "200 eV": 16.4, "500 eV": 9.44, "1000 eV": 5.67}, "its_peak": {"eV": 69, "Å²": 22.1}, "BEB_rate_coefficient_for_Maxwellian_electrons_m³_per_s": {"kT = 2 eV": 4.7e-16, "kT = 3 eV": 4.3e-15, "kT = 5 eV": 3e-14, "kT = 10 eV": 1.6e-13}, "agreement": "Its first level, at 9.13 eV, is 1% above ωB97M-V's vertical ionisation energy. Its peak is 18% above that on Hartree–Fock's levels, and its rate at kT = 3 eV is 52% above theirs."}, "in_ωB97M-V": {"dipole_moment_D": 1.95, "mean_polarisability_Å³": 17.8}, "atoms_in_ωB97X-D3(BJ)_Å": "Mo 0.000 0.000 0.000; C -0.047 0.273 -2.071; H 0.701 0.971 -2.431; H -0.057 -0.661 -2.625; H -1.048 0.732 -2.121; Cl -1.017 -1.979 -0.502; Cl 1.619 -1.142 1.038; Cl 1.372 1.821 -0.032; Cl -1.653 0.897 1.139", "run_times": ["ωB97X-D3(BJ) relaxations of a neutral species, with its vibrations, and its single points in four functionals and with spin–orbit coupling, and its ions at that structure, its Hartree–Fock orbitals and its dipole in small fields, in PySCF (9 atoms): 2,269 s on 8 vCPUs (AMD EPYC).", "ωB97X-D3(BJ) single points of a neutral and its cation, with the neutral's Hartree–Fock orbitals and G0W0 levels, in PySCF (9 atoms): 191 s on 8 vCPUs (Intel Xeon)."]}